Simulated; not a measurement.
{"formula": "CdZn4Te4S", "space_group": "Imm2", "property": "large polarons", "method": {"name": "r²SCAN+rVV10, by Fröhlich's model and Feynman's solution of it, from the band masses, the Born charges and the vibrations at Γ, with the response to a field in r²SCAN", "program": "dft", "known_error": "In our tests on six simple semiconductors and halides, the electrons' coupling lay within 20% of the value that follows from measurements in five (listed by Devreese, arXiv:cond-mat/0004497) and was half of it in CuCl (whose measured phonon we took from memory), and holes, edges of d or f bands and compounds of Pb, Bi or Po weren't tested."}, "notes": ["Spin–orbit coupling is left out. Where an edge is made of the levels of Te, other than s levels, it can change that carrier's mass severalfold, and the other values change with the mass.", "Masses are in electron masses, at the polar phonons' energy from each band edge, and α is the Fröhlich coupling. The model leaves out short-range forces, which can trap a carrier whatever its α.", "The remaining notes are on the crystal's structure and ground state.", "The gap in r²SCAN+rVV10 is typically 20 to 30% too narrow, by our tests.", "With spin–orbit coupling a gap in r²SCAN+rVV10 is usually too narrow, so it needn't be nearer the real one than the gap without."], "values": {"electron_frohlich_coupling": 0.3, "electron_polaron_binding_meV": 8.2, "electron_polaron_mass_m_e": 0.13, "hole_frohlich_coupling": 0.605, "hole_polaron_binding_meV": 16, "hole_polaron_mass_m_e": 0.39, "mean_longitudinal_polar_phonon_meV": 27}, "structure": {"cell": {"a": 4.276, "b": 21.19, "c": 6.039}, "sites": [["Cd", "2a", 0, 0, 0], ["Zn", "4d", 0, 0.2031, 0.0543], ["Zn", "4d", 0, 0.4078, 0.0528], ["Te", "4d", 0, 0.1009, 0.3018], ["Te", "4d", 0, 0.3045, 0.3023], ["S", "2b", 0, 0.5, 0.2638]], "relaxed_in": "r²SCAN+rVV10", "starting_structure": "a calculated one, made by putting other elements into a structure from the Materials Project or the Crystallography Open Database and relaxing it with the learned potential PET-OMat"}, "ground_state": {"method": "r²SCAN+rVV10", "program": "dft", "energy_above_hull_meV_per_atom": 28, "magnetic_order": "none"}, "notes_on_the_results": {"notes": ["ε∞ is 7.39 and ε₀ is 10.3, and 1/ε∞ − 1/ε₀, as a mean over directions, is 0.0378. The longitudinal polar modes that screen most lie between 23 and 39 meV.", "Electrons, at Γ: the conductivity mass is 0.13, and α uses ⟨√m⟩² = 0.12. Summed over the polar modes, α is 0.30, and with a mean phonon of 27 meV the length √(ħ/2mω) is 33.8 Å. The polaron is bound by 8.2 meV, and its mass is 0.13.", "Holes, at Γ: the conductivity mass is 0.33, and α uses ⟨√m⟩² = 0.49. Summed over the polar modes, α is 0.61, and with a mean phonon of 27 meV the length √(ħ/2mω) is 17.1 Å. The polaron is bound by 16.4 meV, and its mass is 0.39. With the band's anisotropy, the coupling adds to the polaron's mass, to first order, as α = 0.97 would in a round band. By direction and band, the masses run from about 0.098 to 17 or more, so one mass stands for them only roughly. At 0.30 Å⁻¹ from this edge the band is still within 0.02 eV of it, so these carriers' values are rough.", "Each band within 0.12 eV of an edge is calculated out to 0.4 Å⁻¹ from it, and interpolated smoothly between the calculated directions. The conductivity mass is from the carriers' mean squared speed in those bands, by Boltzmann's weights. Their kT is set to two fifths of the phonons' energy, so that a parabolic band's current would be carried at that energy.", "For the coupling and the range of masses, a band is taken as a parabola in each direction, which understates α and the polaron's mass where it flattens further out. Where it doesn't reach the phonons' energy, the parabola is fitted where it comes nearest to that, and is rough. In the coupling, a split-off band counts by its Boltzmann factor at 300 K, or is left out if it's over 0.04 eV away and flat in some direction. A polaron's mass is the conductivity mass times the factor that Feynman's whole solution gives for the ellipsoid that best fits its band."]}, "run_times": {"this_property": ["r²SCAN+rVV10 finite-difference Γ-point phonons with their ground state (10 atoms, 64 k-points): 94 s on 16 vCPUs (AMD EPYC).", "r²SCAN DFPT permittivity and Born charges with their ground state (10 atoms, 64 k-points, 432-point k-mesh for the density and further k-points of its own for the field's response): 1.8 min on 16 vCPUs (AMD EPYC).", "r²SCAN+rVV10 single point with band energies (10 atoms, 36 k-points, bands at 56 k-points): 11 s on 16 vCPUs (AMD EPYC).", "r²SCAN+rVV10 single point with band energies (10 atoms, 36 k-points, bands at 169 k-points): 64 s on 4 vCPUs (Intel Xeon).", "Together these used 61 vCPU-minutes."]}}